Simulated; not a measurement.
{"formula": "CaGeSe2", "space_group": "Pm", "property": "infrared spectrum", "method": {"name": "r²SCAN+rVV10, from the harmonic vibrations at Γ and the Born charges, with the response to a field in r²SCAN", "program": "dft", "known_error": "In our tests of r²SCAN on 200 measured infrared and Raman lines of 41 crystals, half of the frequencies were within 1.6% and nine in ten within 7%, soft ones worst, but no intensity was compared with a measurement."}, "notes": ["By symmetry, the optical modes are 6A′ + 3A″, seen in both Raman and infrared spectra.", "Only a few kinds of bond are examined in naming a mode's motion, so it may also stretch others.", "The lines are at their harmonic, transverse frequencies. Stability away from Γ wasn't calculated. Intensities are areas, averaged over directions and for a mole of the formula as it's written. A relative one has the largest as 100. Brackets give the direction of the field that is absorbed. Only the main shares of the kinetic energy are given."], "caution": "The crystal's structure or ground state is in some doubt; see the notes after the results.", "structure": {"cell": {"a": 4.203, "b": 4.056, "c": 5.879, "beta": 91.19}, "sites": [["Ca", "1a", 0, 0, 0], ["Ge", "1b", 0.4433, 0.5, 0.5369], ["Se", "1a", 0.0406, 0, 0.5036], ["Se", "1b", 0.4957, 0.5, 0.9758]], "relaxed_in": "r²SCAN+rVV10", "starting_structure": "a calculated one from the Alexandria database"}, "values": {"infrared_active_lines": 9, "strongest_line_cm-1": 79, "its_intensity_km_per_mol": 535, "total_intensity_km_per_mol": 1432, "highest_polar_longitudinal_frequency_cm-1": 239, "lines": [{"frequency_cm-1": 69, "symmetry": "A′ (⊥ b)", "relative_intensity": 1, "raman_active": true, "kinetic_energy": "Se 65%, Ca 20%, Ge 15%"}, {"frequency_cm-1": 71, "symmetry": "A″ (∥ b)", "relative_intensity": 2, "raman_active": true, "kinetic_energy": "Se 66%, Ca 20%"}, {"frequency_cm-1": 79, "symmetry": "A″ (∥ b)", "relative_intensity": 100, "raman_active": true, "kinetic_energy": "Ge 59%, Se 40%", "motion": "stretches Ge–Se"}, {"frequency_cm-1": 106, "symmetry": "A′ (⊥ b)", "relative_intensity": 4, "raman_active": true, "kinetic_energy": "Se 64%, Ca 24%"}, {"frequency_cm-1": 152, "symmetry": "A′ (⊥ b)", "relative_intensity": 37, "raman_active": true, "kinetic_energy": "Ge 60%, Se 39%", "motion": "stretches Ge–Se"}, {"frequency_cm-1": 166, "symmetry": "A′ (⊥ b)", "relative_intensity": 20, "raman_active": true, "kinetic_energy": "Ge 57%, Se 41%", "motion": "stretches Ge–Se"}, {"frequency_cm-1": 203, "symmetry": "A″ (∥ b)", "relative_intensity": 33, "raman_active": true, "kinetic_energy": "Ca 64%, Se 36%"}, {"frequency_cm-1": 205, "symmetry": "A′ (⊥ b)", "relative_intensity": 33, "raman_active": true, "kinetic_energy": "Ca 63%, Se 37%"}, {"frequency_cm-1": 208, "symmetry": "A′ (⊥ b)", "relative_intensity": 36, "raman_active": true, "kinetic_energy": "Ca 60%, Se 38%"}]}, "ground_state": {"method": "r²SCAN+rVV10", "program": "dft", "energy_above_hull_meV_per_atom": 37, "magnetic_order": "none"}, "notes_on_the_results": {"notes": ["The Born charges, as means over directions and each element's atoms, are 2.16 for Ca, 3.24 for Ge and −2.70 for Se. A line's dipole needn't follow from the mean Born charges, since their principal values run from 2.12 to 4.67 for Ge and from −4.77 to −1.69 for Se.", "The remaining notes are on the crystal's structure and ground state.", "At its size, the gap in r²SCAN+rVV10 is typically 20 to 40% too narrow, by our tests, and can be under half the real one."]}, "run_times": {"this_property": ["r²SCAN+rVV10 finite-difference Γ-point phonons with their ground state (4 atoms, 216 k-points): 3.4 min on 4 vCPUs (Intel Xeon Platinum 8175M).", "r²SCAN DFPT permittivity and Born charges with their ground state (4 atoms, 216 k-points, 1,458-point k-mesh for the density and further k-points of its own for the field's response): 4.1 min on 4 vCPUs (Intel Xeon 6975P-C).", "Together these used 30 vCPU-minutes."]}}